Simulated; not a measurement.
{"formula": "CeMn4S8", "space_group": "R-3m", "property": "band gap", "method": {"name": "HSE06, without phonons or spin–orbit coupling", "program": "dft", "known_error": "In our tests HSE06 left no gap in two magnets that are measured to have one of about 1 eV or more."}, "notes": ["The calculation keeps the crystal's symmetry, so it could miss a gap that needs orbitals or charges to order, or atoms to pair.", "The remaining notes are on the crystal's structure and ground state.", "r²SCAN leaves the 4f electron of trivalent Ce at the Fermi level, which can make an insulator a metal. A partly filled 4f shell has several states in r²SCAN, and a calculation can end in one that is up to 0.1 eV per atom above the lowest.", "Without a U, r²SCAN can turn an insulating sulfide or selenide with moments into a metal, as r²SCAN did GaV₄S₈ in our tests, though most such metals had no gap in HSE06 either.", "r²SCAN can give a metal moments that are too large, or that the real one lacks, and can choose the wrong order."], "caution": "Some of these results are doubtful; see the notes after them.", "structure": {"cell": {"a": 7.037, "c": 19.337}, "sites": [["Ce", "3a", 0, 0, 0], ["Mn", "3b", 0, 0, 0.5], ["Mn", "9d", 0.5, 0, 0.5], ["S", "6c", 0, 0, 0.2324], ["S", "18h", 0.1654, 0.8346, 0.0963]], "relaxed_in": "r²SCAN", "starting_structure": "a calculated one from the Alexandria database"}, "values": {"band_gap_eV": 0.0}, "ground_state": {"method": "r²SCAN", "program": "dft", "energy_above_hull_meV_per_atom": 73, "band_gap_eV": 0.0, "magnetic_order": "ferrimagnetic", "kind_of_order_is_decided_in_this_method": false}, "notes_on_the_results": {"notes": ["Neither spin has a gap at the Fermi level in HSE06.", "HSE06's state is the lower of two that were found with the d or f orbitals filled differently, by 6 meV per atom.", "The remaining notes are on the crystal's structure and ground state.", "The magnetic order is undecided, since the lowest states are too close to rank with confidence.", "In its magnetic order, a distortion strains the crystal by up to 0.9% and shifts atoms by up to 0.07 Å, which is averaged out in the structure that is given."]}, "run_times": {"this_property": ["HSE06 single point with band energies, 2 runs (13 atoms, 60 k-points, bands at 10 k-points, spin-polarised): 43 to 64 min each on 16 vCPUs (Intel Xeon).", "PBEsol+U single point, 6 runs (13 atoms, 2×2×2 k-mesh, spin-polarised): 22 s to 3.9 min each on 4 vCPUs (Intel Xeon), summing to 6.5 min.", "PBEsol+U search for the lowest filling of the orbitals (13 atoms, 2×2×2 k-mesh, spin-polarised, light settings): 6.7 min on 4 vCPUs (Intel Xeon).", "Together these used 29 vCPU-hours."]}}